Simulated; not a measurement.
{"formula": "GaV2O5", "space_group": "C2/c", "property": "electric field gradients and quadrupole couplings", "method": {"name": "r²SCAN+U (U = 1 eV on V)", "program": "dft", "known_error": "In our tests on 74 crystals, none a known magnet or with a U, 83 quadrupole couplings lay typically 10% from the measured ones, but small ones can be far off, and in four salts with nearly degenerate d orbitals Fe's Mössbauer splittings were mostly 1.6 to 3 times too large."}, "notes": ["The gradients are for atoms at rest. Vzz is the tensor's principal value of largest size. A coupling is the size of eQVzz/h, for the isotope's tabulated quadrupole moment Q (Stone, IAEA, INDC(NDS)-0833, 2021). A site's number counts its element's sites in the structure's order.", "The gradients are those of the magnetic state, whose order, uneven filling of the orbitals or slight distortion can give a site a gradient or an asymmetry that the structure's symmetry forbids. Where it makes a site's atoms differ, the largest is given. An NQR line leaves out the hyperfine field of that order, which would split it.", "The remaining notes are on the crystal's structure and ground state.", "In our tests on oxides, the gap in r²SCAN with a U missed measured ones by 0.5 eV on average, and was about as often too wide as too narrow.", "r²SCAN+U can choose the wrong magnetic order, or give one to a crystal that really has none."], "caution": "Some of these results are doubtful; see the notes after them.", "values": {"sites": {"Ga": {"Vzz_1e21_V_per_m2": 3.02, "asymmetry": 0.82, "Vzz_axis": "at 82° to its shortest bond (to O)", "isotope": "69Ga", "quadrupole_coupling_size_MHz": 12.5, "highest_NQR_line_MHz": 6.9}, "V1": {"Vzz_1e21_V_per_m2": -3.02, "asymmetry": 0.2, "isotope": "51V", "quadrupole_coupling_size_MHz": 3.79, "highest_NQR_line_MHz": 0.81}, "V2": {"Vzz_1e21_V_per_m2": 6.6, "asymmetry": 0.82, "isotope": "51V", "quadrupole_coupling_size_MHz": 8.3, "highest_NQR_line_MHz": 1.65}, "O1": {"Vzz_1e21_V_per_m2": 2.63, "asymmetry": 0.1, "isotope": "17O", "quadrupole_coupling_size_MHz": 1.63, "highest_NQR_line_MHz": 0.488}, "O2": {"Vzz_1e21_V_per_m2": 5.09, "asymmetry": 0.89, "isotope": "17O", "quadrupole_coupling_size_MHz": 3.15, "highest_NQR_line_MHz": 0.849}, "O3": {"Vzz_1e21_V_per_m2": 5.07, "asymmetry": 0.77, "isotope": "17O", "quadrupole_coupling_size_MHz": 3.14, "highest_NQR_line_MHz": 0.861}}}, "structure": {"cell": {"a": 7.597, "b": 7.853, "c": 7.428, "beta": 121.1}, "sites": [["Ga", "4e", 0, 0.3705, 0.25], ["V", "4a", 0, 0, 0], ["V", "4c", 0.25, 0.25, 0], ["O", "4e", 0, 0.8911, 0.25], ["O", "8f", 0.0363, 0.2452, 0.0691], ["O", "8f", 0.2189, 0.488, 0.8883]], "relaxed_in": "r²SCAN+U (U = 1 eV on V)", "starting_structure": "a calculated one from the Alexandria database"}, "ground_state": {"method": "r²SCAN+U", "program": "dft", "energy_above_hull_meV_per_atom": 112, "magnetic_order": "antiferromagnetic"}, "notes_on_the_results": {"notes": ["By Löwdin's projections, Ga's p orbital along the axis of Vzz holds 0.42 electrons, and the two across it 0.43 each on average. These counts move charge from anions to cations, so they compare only between sites with like neighbours, and to about 0.03 electron. In our tests an imbalance of under 0.2 electron followed the gradient poorly.", "Where the asymmetry is near 1, Vzz's sign and axis say little.", "The remaining notes are on the crystal's structure and ground state.", "Another structure of this formula, one from the Materials Project in space group P-1, lies 111 meV per atom below the crystal.", "The electrons with a U may settle in several states, and this is the lowest that a search found in this cell."]}, "run_times": {"this_property": ["r²SCAN+U single point with electric field gradients (16 atoms, 200 k-points, spin-polarised): 36 s on 16 vCPUs (AMD EPYC).", "r²SCAN+U single point (16 atoms, 200 k-points, spin-polarised): 47 s on 16 vCPUs (AMD EPYC).", "Together these used 22 vCPU-minutes."]}}